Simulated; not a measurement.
{"formula": "AlGeS", "space_group": "R-3m", "property": "refractive index and optical absorption", "method": {"name": "r²SCAN+rVV10 by independent particles, moved to HSE06's gap, without excitons, local fields, phonons or spin–orbit coupling", "program": "dft", "known_error": "In our tests on 54 crystals with direct gaps over 1.2 eV, it missed the refractive index measured below the gap by 3% on average, while Abbe numbers were about a quarter too high, and absorption near the edge was often only half the measured."}, "notes": ["Local fields would lower the index and the absorption most for light polarised perpendicular to its layers. In our tests on four layered semiconductors, that index less the one within the layers was 0.2 to 0.6 too high, so a large birefringence may be half the real one, and a small one many times too small or of the wrong sign.", "Coordinates of k are in the reciprocal axes of the conventional cell."], "caution": "Some of these results are doubtful; see the notes after them.", "values": {"refractive_index_at_long_wavelengths": 2.75, "electronic_permittivity": 7.55, "refractive_index_at_589_nm": 3.05, "refractive_index_at_589_nm_by_polarisation": {"across c": 3.05, "along c": 3.07}, "birefringence_at_long_wavelengths": 0.076, "birefringence_at_589_nm": 0.025, "abbe_number": null, "onset_of_direct_absorption_at_1_per_μm_eV": 2.19, "onset_above_band_gap_eV": 1.3, "onset_of_direct_absorption_at_10_per_μm_eV": 3.02, "direct_absorption_at_589_nm_per_μm": 0.39, "efficiency_of_an_ideal_solar_cell_0.5_μm_thick_by_direct_absorption_percent": 9.3}, "structure": {"cell": {"a": 3.754, "c": 32.632}, "sites": [["Al", "6c", 0, 0, 0.2442], ["Ge", "6c", 0, 0, 0.3188], ["S", "6c", 0, 0, 0.1177]], "relaxed_in": "r²SCAN+rVV10", "starting_structure": "a calculated one from the Alexandria database"}, "ground_state": {"method": "r²SCAN+rVV10", "program": "dft", "energy_above_hull_meV_per_atom": 66, "magnetic_order": "none"}, "notes_on_the_results": {"notes": ["Every transition is moved up by 0.23 eV, which makes the least direct gap 1.08 eV, as in HSE06. The band gap in HSE06 is 0.89 eV, and without phonons nothing is absorbed between the two.", "The transition across r²SCAN+rVV10's least direct gap, at the zone-boundary point k = (0, 0, 1.5), is weak: its Kane energy 2|p|²/m is 0.55 eV, as a mean over polarisations (0.83 across c and 0.00 along c). That is summed over the 2 transitions within about 0.03 eV of the lowest. The first transition at that point whose mean Kane energy is 1 eV or more lies 1.03 eV higher.", "Direct absorption that is under 1 per μm, but can still matter in a thick piece, begins at the least direct gap of 1.08 eV.", "Some polarisation reaches 1 per μm at 2.13 eV, and at 2.51 eV all of them do, a spread of 0.37 eV. By axis, it is first reached at 2.51 eV across c and 2.13 eV along c.", "Up to 8 eV, the mean ε₂, smoothed, has peaks of 6.4 at 3.4 eV, 13 at 5.0 eV and 13 at 6.2 eV.", "Light of 589 nm lies above the direct gap, so the index there is the real part of a complex one, which we haven't tested and which can change fast with the wavelength. The mean index rises by 0.2918 from 656 to 486 nm, for an Abbe number of 7.1, which doesn't count, since the crystal absorbs at or near those wavelengths.", "Sunlight (AM1.5G) offers 52.1 mA/cm² above the band gap of 0.89 eV, of which a film 500 nm thick on a mirror, with no reflection at its front, absorbs 17.5 by direct transitions. With only the radiative loss of a perfect absorber with that gap, a film's efficiency would be 9.3%.", "Spin–orbit coupling, which is left out, narrows the band gap by 0.10 eV, and may move the onsets by as much.", "The onsets share the error of HSE06's gap. In our tests on 27 semiconductors to which it gave under 1 eV, HSE06 missed the measured gap by 0.2 eV on average.", "The remaining notes are on the crystal's structure and ground state.", "At its size, the gap in r²SCAN+rVV10 is typically 20 to 40% too narrow, by our tests, and can be under half the real one."]}, "run_times": {"this_property": ["HSE06 single point with band energies (6 atoms, 98 k-points, bands at 3 k-points): 8 s on 16 vCPUs (AMD EPYC).", "r²SCAN+rVV10 single point with independent-particle optics, 2 runs (6 atoms, 338 k-points): 13 s (1 k-point for the optics, 10 empty bands) and 3.0 min (26 empty bands) on 4 vCPUs (AMD EPYC).", "Together these used 15 vCPU-minutes."]}}